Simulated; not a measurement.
{"formula": "CsCdCmTe3", "space_group": "Cmcm", "property": "band gap", "method": {"name": "HSE06, without phonons or spin–orbit coupling, but for the values that name the coupling", "program": "dft", "known_error": "We have no test on such magnets, and in our tests on four magnetic dioxides of actinides HSE06 missed the measured gap by 0.3 eV on average."}, "notes": ["Whether the gap is direct is judged in the zone of the magnetic cell, which is twice as large as the crystal's primitive cell and folds its bands.", "That is with the moments along c, and is only an estimate, since a magnet's band edges may be other states in the two methods.", "The remaining notes are on the crystal's structure and ground state.", "Nearly all the compounds of Cm from which the hull is built are copies of like elements' compounds, so a missing competing phase is likelier than usual.", "r²SCAN+rVV10 can choose the wrong magnetic order, or give one to a crystal that really has none."], "caution": "The crystal's structure or ground state is in some doubt; see the notes after the results.", "values": {"band_gap_eV": 2.28, "gap_type": "indirect", "least_direct_gap_eV": 2.35, "band_gap_with_spin_orbit_eV": 1.89}, "structure": {"cell": {"a": 4.55, "b": 16.683, "c": 11.915}, "sites": [["Cs", "4c", 0, 0.2524, 0.25], ["Cd", "4c", 0, 0.5408, 0.25], ["Cm", "4a", 0, 0, 0], ["Te", "4c", 0, 0.9358, 0.25], ["Te", "8f", 0, 0.3734, 0.5486]], "relaxed_in": "r²SCAN+rVV10", "starting_structure": "a guess, made by putting other elements into another crystal's structure, with its cell estimated from like compounds, by learned potentials and a fit to DFT's volumes"}, "ground_state": {"method": "r²SCAN+rVV10", "program": "dft", "energy_above_hull_meV_per_atom": 0, "band_gap_eV": 1.96, "band_gap_with_spin_orbit_eV": 1.57, "magnetic_order": "antiferromagnetic"}, "notes_on_the_results": {"notes": ["The gap with spin–orbit coupling is HSE06's, less the 0.39 eV that the coupling takes from the gap in r²SCAN+rVV10 on this structure.", "The remaining notes are on the crystal's structure and ground state.", "The ground state's band edges weren't searched for again with spin–orbit coupling, so its gap with that may be too wide."]}, "run_times": {"this_property": ["HSE06 single point with band energies (24 atoms, 8 k-points, bands at 5 k-points, spin-polarised): 17 min on 32 vCPUs (Intel Xeon).", "PBEsol+U single point (24 atoms, 4 k-points, spin-polarised): 15 s on 4 vCPUs (AMD EPYC).", "HSE06 single point (24 atoms, 8 k-points, spin-polarised): 8.3 min on 32 vCPUs (Intel Xeon).", "Together these used 14 vCPU-hours."]}}